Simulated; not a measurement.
{"formula": "ZnP4O11", "space_group": "P-1", "property": "elastic stiffness", "method": {"name": "r²SCAN, from the stresses under strains of about 1% with the atoms relaxed, at 0 K", "program": "dft", "known_error": "In our tests of r²SCAN on semiconductors and insulators without moments, the bulk modulus was typically 6% from the measured one (167 crystals), and the shear modulus 4%, mostly too high (57)."}, "notes": ["The constants are the independent ones, in Voigt's notation, with x along a and y in the plane of a and b.", "The first three moduli are a polycrystal's, as Hill's means of Reuss's and Voigt's bounds, and they give the sound speeds and the Debye temperature. The hydrostatic bulk modulus is a single crystal's, in the limit of zero pressure. The minimum conductivity is Cahill's estimate of what vibrations alone would carry in the same solid fully disordered, at high temperature, and isn't the crystal's.", "An elastically stable crystal can still have unstable vibrations.", "The remaining notes are on the crystal's structure and ground state.", "The gap in r²SCAN is typically 20 to 30% too narrow, by our tests."], "values": {"bulk_modulus_GPa": 36.2, "shear_modulus_GPa": 33.3, "young_modulus_GPa": 76.4, "poisson_ratio": 0.15, "elastically_stable": true, "elastic_constants_GPa": {"C11": 89.7, "C12": 6.6, "C13": 13.6, "C22": 90.2, "C23": 16.2, "C33": 79.9, "C44": 35.9, "C55": 33.4, "C66": 25.8, "C14": 1.6, "C15": 3.4, "C16": -4.0, "C24": 4.1, "C25": 3.3, "C26": -2.6, "C34": 7.5, "C35": 6.7, "C36": 0.0, "C45": -0.3, "C46": 0.1, "C56": 1.6}, "density_g_per_cm3": 3.05, "hydrostatic_bulk_modulus_GPa": 35.5, "bulk_modulus_bounds_GPa": [35.5, 37.0], "shear_modulus_bounds_GPa": [32.6, 33.9], "universal_anisotropy_index": 0.24, "bulk_over_shear_modulus": 1.09, "young_moduli_along_x_y_z_GPa": [86.4, 86.2, 73.0], "linear_compressibilities_along_x_y_z_per_TPa": [9.33, 9.03, 9.76], "longitudinal_sound_speed_km_per_s": 5.14, "transverse_sound_speed_km_per_s": 3.3, "mean_sound_speed_km_per_s": 3.63, "debye_temperature_K": 466, "minimum_lattice_thermal_conductivity_W_per_m_K": 1.2}, "structure": {"cell": {"a": 9.141, "b": 9.206, "c": 10.617, "alpha": 109.11, "beta": 108.18, "gamma": 90.89}, "sites": [["Zn", "2i", 0.2275, 0.2717, 0.0026], ["Zn", "2i", 0.2551, 0.7827, 0.5209], ["P", "2i", 0.091, 0.4504, 0.2538], ["P", "2i", 0.0957, 0.2282, 0.4102], ["P", "2i", 0.0945, 0.9025, 0.2581], ["P", "2i", 0.2387, 0.5752, 0.8864], ["P", "2i", 0.2626, 0.915, 0.0561], ["P", "2i", 0.4136, 0.1104, 0.7871], ["P", "2i", 0.4332, 0.2482, 0.5728], ["P", "2i", 0.4436, 0.5887, 0.7251], ["O", "2i", 0.032, 0.7577, 0.5341], ["O", "2i", 0.0579, 0.1942, 0.8096], ["O", "2i", 0.0779, 0.0841, 0.2746], ["O", "2i", 0.0801, 0.3387, 0.1131], ["O", "2i", 0.0873, 0.5252, 0.7523], ["O", "2i", 0.1397, 0.3671, 0.371], ["O", "2i", 0.1842, 0.8582, 0.1446], ["O", "2i", 0.1901, 0.6011, 0.322], ["O", "2i", 0.1937, 0.033, 1.0011], ["O", "2i", 0.2028, 0.9101, 0.3968], ["O", "2i", 0.2424, 0.5133, 0.9975], ["O", "2i", 0.25, 0.2272, 0.531], ["O", "2i", 0.2614, 0.7594, 0.9334], ["O", "2i", 0.2904, 0.9825, 0.6898], ["O", "2i", 0.3176, 0.643, 0.6324], ["O", "2i", 0.3703, 0.5262, 0.8222], ["O", "2i", 0.3899, 0.2361, 0.9053], ["O", "2i", 0.4059, 0.3147, 0.1881], ["O", "2i", 0.437, 0.9678, 0.1491], ["O", "2i", 0.4816, 0.4268, 0.6314], ["O", "2i", 0.4866, 0.1936, 0.7021], ["O", "2i", 0.4963, 0.1735, 0.4602]], "relaxed_in": "r²SCAN", "starting_structure": "a calculated one from the Materials Project"}, "ground_state": {"method": "r²SCAN", "program": "dft", "energy_above_hull_meV_per_atom": 0, "magnetic_order": "none"}, "run_times": {"this_property": ["r²SCAN relaxation in a fixed cell for the elastic constants, 5 runs (64 atoms, 36 k-points, 7 steps): 6 to 7 s each on one H100 GPU, summing to 32 s.", "r²SCAN relaxation in a fixed cell for the elastic constants, 8 runs (64 atoms, 36 k-points): from 37 s (5 steps) to 3.1 min (8 steps) on 16 vCPUs, summing to 10 min.", "Together these used 2.7 vCPU-hours and 32 s of an H100."]}}